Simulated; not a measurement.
{"formula": "CeRhIn5", "space_group": "P4/mmm", "property": "relaxed structure and ground state", "method": {"name": "r²SCAN+rVV10", "program": "dft", "in_general": "The crystal is relaxed with density functional theory in a plane-wave PAW code, using r²SCAN+rVV10, with spin. That is r²SCAN, a meta-GGA functional, with the nonlocal rVV10 term for dispersion forces. DFT starts from a learned potential's guess (PET-MAD or PET-OMat) where that lies near the starting structure, and from the starting structure too where the guess goes far. A few collinear magnetic orders are tried wherever a moment survives, and the relaxation keeps the starting symmetry unless such an order lowers it. All this is at 0 K, for perfectly ordered crystals, without zero-point energy, spin–orbit coupling or a Hubbard U."}, "notes": ["r²SCAN leaves the 4f electron of trivalent Ce at the Fermi level, which can make an insulator a metal. A partly filled 4f shell has several states in r²SCAN, and a calculation can end in one that is up to 0.1 eV per atom above the lowest."], "values": {"volume_Å3_per_atom": 23.24, "density_g_per_cm3": 8.34, "formation_energy_eV_per_atom": -0.564, "cohesive_energy_eV_per_atom": 3.91, "band_gap_eV": 0.0, "magnetic_order": "antiferromagnetic", "net_spin_moment_μB_per_formula_unit": 0.0, "largest_atomic_spin_moment_μB": 0.95}, "structure": {"cell": {"a": 4.66, "c": 7.491}, "sites": [["Ce", "1a", 0, 0, 0], ["Rh", "1b", 0, 0, 0.5], ["In", "1c", 0.5, 0.5, 0], ["In", "4i", 0, 0.5, 0.3046]], "relaxed_in": "r²SCAN+rVV10", "starting_structure": "a calculated one from the Materials Project", "before_relaxation": {"space_group": "P4/mmm", "cell": {"a": 4.696, "c": 7.536}, "sites": [["Ce", "1a", 0, 0, 0], ["Rh", "1b", 0, 0, 0.5], ["In", "1c", 0.5, 0.5, 0], ["In", "4i", 0, 0.5, 0.3048]]}}, "notes_on_the_results": {"notes": ["Relaxed CeRhIn₅: space group P4/mmm, 7 atoms in the primitive cell, 23.24 Å³ per atom, 8.34 g/cm³", "Neighbours: Ce has 12 In (8 at 3.26 and 4 at 3.30 Å). Rh has 8 In at 2.75 Å [cube]. In1 has 8 In at 3.26 Å and 4 Ce at 3.30 Å [cuboctahedron]. In2 has 2 Rh at 2.75 Å, 7 In (1 at 2.93, 2 at 3.26 and 4 at 3.30 Å) and 2 Ce at 3.26 Å. The shortest Ce–Rh distance is 3.75 Å.", "Formation energy: −0.564 eV per atom, from fcc Ce (space group Fm-3m), fcc Rh (space group Fm-3m) and fcc In (space group Fm-3m).", "Magnetism: antiferromagnetic, with no net moment. Spins are opposed in all of the Ce–Ce pairs at 4.66 Å and in none at 6.59 Å. The spins form alternating (111) layers, 3.0 Å apart. The moments within atomic spheres, whose radii are about 0.4 of each atom's shortest bond and so grow with it, are Ce ±0.95 μB.", "This is the lowest state found from seven collinear starts. On the structure relaxed from parallel spins, rougher runs with fewer k-points give the states these energies in meV per Ce, by the share of Ce–Ce pairs that are opposed: this order (all at 4.66 Å and all at 7.49 Å), −15.4; none at 4.66 Å and all at 7.49 Å, −5.7; all at 4.66 Å and none at 7.49 Å, −5.7; parallel, 0. With the full k-points, and relaxed only where that promised a gain, this state lies 12.0 meV per Ce below parallel spins. Relaxing this order promised next to no gain, so its structure is the one to which the parallel start relaxed. The list leaves out further states, from +30 up.", "Band gap (r²SCAN+rVV10): none, so it is a metal. The density of states at the Fermi level, averaged over about 0.1 eV, is 0.46 per eV per atom."]}, "run_times": {"this_calculation": ["r²SCAN+rVV10 single point, 5 runs: from 34 s (7 atoms, 192 k-points, light settings) to 4.8 min (7 atoms, 256 k-points, spin-polarised, light settings) on 4 vCPUs (Intel Xeon), summing to 10 min.", "r²SCAN+rVV10 single point, 6 runs (spin-polarised): from 41 s to 1.9 min (both of those: 14 atoms, 128 k-points, light settings) on 16 vCPUs, summing to 7.2 min.", "r²SCAN+rVV10 relaxation (7 atoms, 256 k-points, spin-polarised, 5 steps): 1.7 min on 16 vCPUs (AMD EPYC).", "r²SCAN+rVV10 single point with band energies, 2 runs (14 atoms, 288 k-points, bands at 70 k-points, spin-polarised): 58 to 64 s each on 16 vCPUs (AMD EPYC).", "Together these used 3.6 vCPU-hours."]}}